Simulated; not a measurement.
{"formula": "IrAsP", "space_group": "P2_1/c", "property": "effective masses", "method": {"name": "r²SCAN without spin–orbit coupling or phonons, as the bare bands' conductivity masses, averaged over each edge's carriers at 300 K", "program": "The DFT code and BoltzTraP2 26.3.1"}, "notes": ["A carrier's mass is the harmonic mean over directions.", "The distance to the next band is the least at one k-point, among the states within 0.1 eV of the edge.", "Coordinates of k are in the reciprocal axes of the conventional cell.", "The remaining notes are on the crystal's structure and ground state.", "The crystal lies 77 meV per atom above another structure of this formula, one from Alexandria in space group P2_1/c too but with its atoms arranged differently."], "caution": "Some of these results are doubtful; see the notes after them.", "structure": {"cell": {"a": 5.921, "b": 5.953, "c": 6.042, "beta": 112.52}, "sites": [["Ir", "4e", 0.2382, 0.0077, 0.2115], ["As", "4e", 0.1676, 0.6247, 0.31], ["P", "4e", 0.3464, 0.1236, 0.6225]], "relaxed_in": "r²SCAN", "starting_structure": "a calculated one from the Open Quantum Materials Database"}, "values": {"electron_mass_mₑ": 0.89, "electron_masses_by_direction_mₑ": {"at 3° from the normal to the bc plane": 0.55, "along b": 1.2, "at 3° from c": 1.4}, "electron_density_of_states_mass_mₑ": 0.94, "effective_density_of_conduction_states_at_300_K_per_cm3": 2.3e+19, "conduction_bottom_at": "Γ", "distance_to_the_next_conduction_band_eV": 1.01, "hole_mass_mₑ": 0.41, "hole_masses_by_direction_mₑ": {"at 9° from the normal to the bc plane": 0.2, "along b": 0.82, "at 9° from c": 0.84}, "hole_density_of_states_mass_mₑ": 0.5, "effective_density_of_valence_states_at_300_K_per_cm3": 8.9e+18, "valence_top_at": "zone-boundary point k = (0.5, 0, 0)", "distance_to_the_next_valence_band_eV": 0.42}, "ground_state": {"method": "r²SCAN", "program": "dft", "energy_above_hull_meV_per_atom": 77, "magnetic_order": "none"}, "notes_on_the_results": {"notes": ["The gap of these bands, 0.41 eV, is well under HSE06's with spin–orbit coupling, 0.85, so a light band's mass is probably too light.", "The remaining notes are on the crystal's structure and ground state.", "In r²SCAN, a gap as narrow as this crystal's is often half the real one, or less."], "on_the_method": {"known_error": "These bands' gap is far from HSE06's, which our tests don't cover, and a light band's mass can then be off by a factor of two or more."}}, "run_times": {"this_property": ["r²SCAN single point with band energies, 5 runs (12 atoms, 120 k-points): from 10 s (bands at 256 k-points) to 30 s (bands at 286 k-points) on 16 vCPUs, summing to 86 s.", "BoltzTraP2, band interpolation and Boltzmann transport (12 atoms, 3 bands, 592 irreducible k-points): 8 s on 4 vCPUs (AMD EPYC).", "Together these used 23 vCPU-minutes."]}}